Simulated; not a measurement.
{"formula": "Cu2AuAsSe4", "space_group": "I-42m", "property": "phonon spectrum", "method": {"name": "harmonic phonons by finite displacements in r²SCAN", "program": "Our DFT code for the forces and phonopy 4.13 for the interpolation, with our own scripts for the force constants and sums", "known_error": "In our tests of r²SCAN, 11 of 136 crystals with a measured structure had an imaginary mode, and in 7 crystals whose lowest mode was at 20i to 73i cm⁻¹, VASP's lay within 9 cm⁻¹ of it."}, "notes": ["The electrons are smeared by 0.15 eV, which weakens any anomaly that comes from the Fermi surface.", "The zone's boundary is listed only where a wave doubles the cell.", "The k-points can move a metal's low modes far: in our tests a denser mesh raised one by half in one metal, and made a large imaginary one real in another.", "A negative frequency is an imaginary one.", "Wavevectors q are in the reciprocal axes of the conventional cell.", "The values leave out spin–orbit coupling.", "The remaining notes are on the crystal's structure and ground state.", "r²SCAN puts Cu's and Ag's filled d levels too high, so such a compound's gap is typically 0.6 to 1.1 eV too narrow, and can close."], "caution": "Some of these results are doubtful; see the notes after them.", "values": {"has_imaginary_modes": null, "highest_frequency_cm-1": 233, "optical_frequencies_at_gamma_cm-1": [8, 8, 42, 61, 78, 78, 123, 123, 137, 152, 155, 171, 171, 173, 178, 189, 189, 200, 215, 215, 229], "frequencies_at_zone_boundary_cm-1": {"q = (0, 0, 1)": [13, 13, 34, 38, 38, 54, 72, 72, 100, 110, 124, 124, 135, 169, 171, 171, 183, 186, 187, 187, 192, 230, 231, 231], "q = (1/2, 1/2, 0)": [16, 22, 30, 38, 46, 50, 54, 75, 101, 109, 113, 136, 154, 158, 161, 172, 184, 186, 188, 189, 193, 222, 227, 228], "q = (1/2, 0, 1/2)": [22, 23, 27, 51, 56, 68, 72, 76, 101, 112, 115, 129, 150, 158, 163, 170, 171, 184, 190, 192, 198, 217, 224, 231]}, "dispersion_cm-1": {"(ζ, 0, 0)": {"ζ = 0": [0, 0, 0, 8, 8, 42, 61, 78, 78, 123, 123, 137, 152, 155, 171, 171, 173, 178, 189, 189, 200, 215, 215, 229], "ζ = 1/12*": [-9, 9, 9, 19, 19, 43, 61, 78, 78, 122, 123, 137, 152, 155, 170, 171, 175, 177, 189, 189, 199, 215, 216, 228], "ζ = 1/4*": [11, 15, 22, 37, 52, 54, 61, 77, 81, 114, 125, 134, 153, 154, 169, 171, 172, 181, 190, 191, 198, 216, 222, 224], "ζ = 1/2*": [22, 24, 26, 49, 58, 69, 71, 77, 97, 111, 122, 126, 151, 157, 164, 169, 171, 186, 188, 193, 198, 218, 223, 231], "ζ = 3/4*": [20, 21, 31, 48, 48, 56, 68, 77, 106, 114, 119, 124, 141, 164, 166, 171, 177, 185, 187, 193, 194, 224, 230, 232], "ζ = 1": [13, 13, 34, 38, 38, 54, 72, 72, 100, 110, 124, 124, 135, 169, 171, 171, 183, 186, 187, 187, 192, 230, 231, 231]}, "(ζ, ζ, 0)": {"ζ = 0": [0, 0, 0, 8, 8, 42, 61, 78, 78, 123, 123, 137, 152, 155, 171, 171, 173, 178, 189, 189, 200, 215, 215, 229], "ζ = 1/24*": [-8, 7, 9, 11, 17, 43, 61, 78, 78, 123, 123, 137, 152, 155, 170, 172, 174, 177, 189, 190, 199, 215, 215, 229], "ζ = 1/8*": [-2, 11, 21, 22, 42, 46, 61, 76, 81, 120, 120, 137, 153, 154, 167, 174, 175, 178, 189, 191, 198, 217, 218, 226], "ζ = 1/4*": [15, 15, 28, 35, 58, 58, 69, 77, 80, 113, 115, 136, 153, 157, 162, 170, 181, 182, 189, 192, 196, 220, 222, 223], "ζ = 3/8*": [17, 19, 30, 40, 52, 58, 58, 75, 100, 105, 112, 136, 157, 157, 159, 170, 184, 185, 189, 190, 194, 221, 225, 226], "ζ = 1/2": [16, 22, 30, 38, 46, 50, 54, 75, 101, 109, 113, 136, 154, 158, 161, 172, 184, 186, 188, 189, 193, 222, 227, 228]}, "(0, 0, ζ)": {"ζ = 0": [0, 0, 0, 8, 8, 42, 61, 78, 78, 123, 123, 137, 152, 155, 171, 171, 173, 178, 189, 189, 200, 215, 215, 229], "ζ = 1/6*": [-5, -5, 14, 14, 18, 43, 61, 77, 77, 123, 123, 135, 150, 159, 171, 171, 174, 177, 189, 189, 199, 216, 216, 229], "ζ = 1/4": [-3, -3, 19, 19, 25, 45, 61, 76, 76, 123, 123, 133, 149, 164, 172, 172, 175, 176, 189, 189, 199, 217, 217, 229], "ζ = 1/2*": [8, 8, 29, 29, 34, 58, 62, 74, 74, 124, 124, 124, 146, 169, 171, 171, 175, 178, 188, 188, 197, 223, 223, 230], "ζ = 3/4*": [12, 12, 34, 36, 36, 55, 72, 72, 85, 117, 124, 124, 140, 169, 171, 171, 180, 183, 188, 188, 194, 229, 229, 230], "ζ = 1": [13, 13, 34, 38, 38, 54, 72, 72, 100, 110, 124, 124, 135, 169, 171, 171, 183, 186, 187, 187, 192, 230, 231, 231]}}, "density_of_states": {"bin_width_cm-1": 20, "percent_of_modes": [5, 9, 10, 9, 2, 9, 6, 7, 13, 17, 2, 11], "percent_imaginary": "<0.1"}, "mean_frequency_cm-1": null, "zero_point_energy_meV_per_atom": null, "vibrational_entropy_J_per_K_mol_atoms": null, "isochoric_heat_capacity_J_per_K_mol_atoms": null}, "structure": {"cell": {"a": 5.747, "c": 10.959}, "sites": [["Cu", "4d", 0, 0.5, 0.25], ["Au", "2a", 0, 0, 0], ["As", "2b", 0, 0, 0.5], ["Se", "8i", 0.2389, 0.2389, 0.3653]], "relaxed_in": "r²SCAN", "starting_structure": "a calculated one from the Alexandria database"}, "ground_state": {"method": "r²SCAN", "program": "our DFT code", "energy_above_hull_meV_per_atom": 67, "magnetic_order": "none"}, "notes_on_the_results": {"notes": ["The force constants are from frozen waves at 4 distinct wavevectors, on a superlattice that is at least 11 Å across. The softest waves were calculated again with more k-points. One more wave was calculated, where the interpolation was imaginary.", "It isn't settled whether any mode is imaginary. The lowest calculated mode is 3i cm⁻¹ at q = (0, 0, 1/4). That mode's stiffness is within the calculation's noise of zero. It has 63% of its kinetic energy on Au, 23% on Se and 11% on Cu, and moves the atoms mostly perpendicular to c. Au moves furthest.", "The sums over the modes don't count as values, since they need every mode to be real, which is in doubt. With every imaginary mode taken as a real one of the same size, the sums over the zone give a mean frequency of 128 cm⁻¹, a zero-point energy of 23.8 meV per atom, and at 298 K an entropy of 43.1 and a heat capacity of 24.0 J/(K·mol of atoms). The lowest gap in the spectrum runs from 200 to 215 cm⁻¹.", "It's calculated as a metal, without LO–TO splitting, so if the real crystal has a gap, the top of each band of modes may be too low.", "The dispersion's lines are in the reciprocal axes of the conventional cell, and run from Γ up to the wave that doubles the primitive cell. A point with * is interpolated, which is least sure for the lowest branches, and can make a real mode imaginary. A mode with * that lies below the lowest calculated one may be the interpolation's own error. Here the interpolation may well make the lowest modes too soft."]}, "run_times": {"this_property": ["Our DFT code, r²SCAN single point, 2 runs (8 atoms): 18 s (576 k-points) and 28 s (1,024 k-points) on 4 vCPUs (AMD EPYC).", "Our DFT code, r²SCAN single point, 62 runs: from 20 s (8 atoms, 576 k-points) to 6.1 min (64 atoms, 72 k-points) on 16 vCPUs, summing to 1.9 h.", "phonopy, phonon spectrum and thermal properties from given force constants (8 atoms): 2 s on 4 vCPUs (AMD EPYC).", "phonopy, phonon density of states from given force constants (8 atoms): 3 s on 4 vCPUs (AMD EPYC).", "phonopy, phonon dispersion from given force constants (8 atoms): 2 s on 4 vCPUs (AMD EPYC).", "Together these used 30 vCPU-hours."]}}